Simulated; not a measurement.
{"formula": "BaSi4O9", "space_group": "P321", "property": "electronic permittivity and Born charges", "method": {"name": "HSE06 perturbation theory, with the ions held, on the structure from r²SCAN", "program": "dft", "known_error": "In our tests of HSE06 on 19 crystals without moments, the electronic permittivity was typically 2% from the measured one, and at worst 35% too low."}, "notes": ["The indices and the reflectance, at normal incidence, hold well below the gap and above the vibrations, and the polarisability is by Clausius and Mossotti's relation. A single permittivity is a mean over directions, and the single index and the reflectance follow from the mean electronic permittivity. The principal indices are listed lowest first, and the birefringence is their spread.", "Tensors have x along a and y in the plane of a and b, and a Born tensor is that of the atom at its site's listed position, with a row for each direction of the field. An element's sites are numbered in the structure's order.", "The structure's stability wasn't tested in HSE06.", "The remaining notes are on the crystal's structure and ground state.", "The measured crystal that matches it was made under high pressure, and may be only metastable at normal pressure.", "A real form can lie above another if it is made at high pressure or temperature. DFT can also misrank two forms, as r²SCAN puts rutile above anatase, and hcp Co above bcc.", "The gap in r²SCAN is typically 20 to 30% too narrow, by our tests."], "values": {"electronic_permittivity": 2.8, "refractive_index": 1.67, "principal_refractive_indices": [1.652, 1.686, 1.686], "birefringence": 0.034, "reflectance_below_the_gap": 0.064, "electronic_polarisability_Å3_per_formula_unit": 14.7, "electronic_permittivity_tensor": [[2.84, 0, 0], [0, 2.84, 0], [0, 0, 2.73]], "born_charges_e": [{"site": "Ba", "mean": 2.75, "tensor": [[3.1, 0, 0], [0, 2.87, -0.04], [0, -0.12, 2.29]]}, {"site": "Si1", "mean": 3.88, "tensor": [[3.59, 0, 0], [0, 3.59, 0], [0, 0, 4.44]]}, {"site": "Si2", "mean": 3.87, "tensor": [[3.59, -0.08, 0], [0.08, 3.59, 0], [0, 0, 4.43]]}, {"site": "Si3", "mean": 3.38, "tensor": [[3.79, 0, 0], [0, 3.15, 0.18], [0, -0.12, 3.21]]}, {"site": "Si4", "mean": 3.33, "tensor": [[3.72, 0.01, -0.02], [-0.1, 3.25, 0.1], [-0.04, 0.27, 3.0]]}, {"site": "O1", "mean": -1.81, "tensor": [[-1.56, 0, 0], [0, -2.61, -0.35], [0, -0.34, -1.27]]}, {"site": "O2", "mean": -1.89, "tensor": [[-1.72, -0.07, 0.4], [-0.08, -1.92, 0.35], [0.39, 0.33, -2.02]]}, {"site": "O3", "mean": -1.81, "tensor": [[-2.36, 0.53, 0.32], [0.55, -1.79, 0.14], [0.21, 0.16, -1.28]]}, {"site": "O4", "mean": -1.88, "tensor": [[-1.89, -0.06, 0.54], [-0.12, -1.69, -0.15], [0.53, -0.2, -2.04]]}, {"site": "O5", "mean": -1.85, "tensor": [[-1.97, 0, -0.51], [0.04, -1.59, -0.15], [-0.5, -0.18, -1.99]]}]}, "structure": {"cell": {"a": 11.266, "c": 4.487}, "sites": [["Ba", "3e", 0.3343, 0, 0], ["Si", "1a", 0, 0, 0], ["Si", "2d", "1/3", "2/3", 0.9032], ["Si", "3f", 0.8188, 0, 0.5], ["Si", "6g", 0.1477, 0.6649, 0.4125], ["O", "3f", 0.5289, 0, 0.5], ["O", "6g", 0.0713, 0.1491, 0.7657], ["O", "6g", 0.1114, 0.7863, 0.33], ["O", "6g", 0.186, 0.6018, 0.1308], ["O", "6g", 0.2586, 0.7406, 0.6759]], "relaxed_in": "r²SCAN", "starting_structure": "a measured one from the Crystallography Open Database"}, "ground_state": {"method": "r²SCAN", "program": "dft", "energy_above_hull_meV_per_atom": 30, "magnetic_order": "none"}, "notes_on_the_results": {"notes": ["The remaining notes are on the crystal's structure and ground state.", "The crystal's relaxation began in space group P3 with 42 atoms in the primitive cell, and ended within 0.03 Å of the higher symmetry of space group P321.", "Another structure of this formula, one from the Materials Project in space group P-6c2, lies 21 meV per atom below the crystal."]}, "run_times": {"this_property": ["HSE06 single point (42 atoms, 16 k-points): 85 s on 16 vCPUs (AMD EPYC).", "HSE06 DFPT permittivity and Born charges with their ground state (42 atoms, 16 k-points): 71 min on 16 vCPUs (AMD EPYC).", "Together these used 19 vCPU-hours."]}}